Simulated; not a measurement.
{"formula": "Ba3Ag3Al8", "space_group": "Immm", "property": "relaxed structure and formation energy", "method": {"name": "r²SCAN", "program": "dft", "known_error": "On alloys and other crystals with few anions or none in our tests, it missed measured formation enthalpies by 0.05 eV per atom and volumes by 1.5% on average. Its competing phases and elements may have used any of our builds. Put on one zero, their energies agreed within 0.13 meV per atom in nine of ten, but about one magnetic run in fifty ended in another state."}, "notes": ["A learned potential took the relaxation's first steps, and DFT finished it. No distortion of lower symmetry was looked for, except any that an order of spins or orbitals brings, so the crystal may be unstable against one.", "The hull is built from a list of measured and predicted phases of these elements, in the same method. Most of those were relaxed by a learned potential and then loosely by DFT, which in a few left the potential's cell as it was.", "In our tests the cohesive energies of 22 transition metals missed by 0.4 eV per atom on average, and a compound carries its elements' errors in proportion.", "The states at the Fermi level are averaged over about 0.1 eV.", "A label such as Ba1 counts that element's sites, in the structure's order.", "The formation energy is relative to bcc Ba, fcc Ag and fcc Al.", "Our list of phases has no other structure of this formula, so none was compared."], "values": {"formation_energy_eV_per_atom": -0.219, "energy_above_hull_meV_per_atom": 79, "cohesive_energy_eV_per_atom": 3.32, "band_gap_eV": 0.0, "states_at_fermi_level_per_eV_per_atom": 0.29, "unenhanced_sommerfeld_coefficient_mJ_per_K2_per_mol_of_atoms": 0.68, "density_g_per_cm3": 4.58, "volume_Å3_per_atom": 24.66, "magnetic_order": "none", "dimensions_of_bonding": 3, "is_polar": false, "nearest_neighbours_Å": {"Ag–Al": 2.6, "Al–Al": 2.65, "Ba–Ag": 3.46, "Ba–Ba": 3.83}, "neighbours": {"Ba1": "4 Ba (2 at 3.83 and 2 at 4.46 Å), 12 Al (4 at 3.87 and 8 at 4.01 Å) and 4 Ag at 3.91 Å", "Ba2": "4 Ag (2 at 3.46 and 2 at 3.83 Å), 10 Al (4 at 3.48, 4 at 3.49 and 2 at 3.71 Å) and 1 Ba at 3.83 Å", "Ag1": "4 Al at 2.76 Å, 4 Ba at 3.46 Å and 4 Ag at 3.56 Å", "Ag2": "6 Al (2 at 2.60 and 4 at 2.66 Å), 2 Ag at 3.56 Å and 4 Ba (2 at 3.83 and 2 at 3.91 Å)", "Al1": "4 Al (1 at 2.65, 1 at 2.78 and 2 at 2.79 Å), 3 Ag (2 at 2.66 and 1 at 2.76 Å) and 3 Ba (2 at 3.49 and 1 at 3.87 Å)", "Al2": "1 Ag at 2.60 Å, 5 Al (1 at 2.65, 2 at 2.79 and 2 at 3.10 Å) and 5 Ba (2 at 3.48, 1 at 3.71 and 2 at 4.01 Å)"}, "lowest_mixture_of_other_formulas": [{"formula": "Ba2Ag5Al5", "space_group": "Amm2", "share_of_atoms": 0.514, "formation_energy_eV_per_atom": -0.306, "structure_is_from": "the Materials Project"}, {"formula": "BaAl4", "space_group": "I4/mmm", "share_of_atoms": 0.268, "formation_energy_eV_per_atom": -0.28, "structure_is_from": "the Materials Project"}, {"formula": "Ba21Al40", "space_group": "P31m", "share_of_atoms": 0.218, "formation_energy_eV_per_atom": -0.298, "structure_is_from": "the Materials Project"}], "energy_above_that_mixture_meV_per_atom": 79}, "structure": {"cell": {"a": 4.459, "b": 11.972, "c": 12.932}, "sites": [["Ba", "2a", 0, 0, 0], ["Ba", "4i", 0, 0, 0.2958], ["Ag", "2d", 0.5, 0, 0.5], ["Ag", "4h", 0, 0.2317, 0.5], ["Al", "8l", 0, 0.3013, 0.1075], ["Al", "8l", 0, 0.3094, 0.3122]], "relaxed_in": "r²SCAN", "before_relaxation": {"source": "a calculated one from the Alexandria database", "space_group": "Immm", "cell": {"a": 4.51, "b": 11.84, "c": 13.023}, "sites": [["Ba", "2a", 0, 0, 0], ["Ba", "4i", 0, 0, 0.2945], ["Ag", "2d", 0.5, 0, 0.5], ["Ag", "4h", 0, 0.2246, 0.5], ["Al", "8l", 0, 0.2988, 0.1098], ["Al", "8l", 0, 0.3141, 0.3146]]}}, "notes_on_the_results": {"notes": ["No moments survive from a start with parallel spins."]}, "run_times": {"relaxation_and_ground_state": ["The learned potential PET-MAD, first guess at the structure, which DFT may not use (14 atoms): 14 s on 4 vCPUs (AMD EPYC).", "r²SCAN single point, 2 runs (14 atoms): 16 s (96 k-points, light settings) and 24 s (24 k-points, spin-polarised) on 4 vCPUs (Intel Xeon).", "r²SCAN single point, 2 runs (14 atoms): 7 s (96 k-points, spin-polarised, light settings) and 13 s (288 k-points) on 16 vCPUs.", "r²SCAN relaxation (14 atoms, 135 k-points, 5 steps): 11 s on 16 vCPUs (Intel Xeon).", "r²SCAN single point with band energies (14 atoms, 135 k-points, bands at 114 k-points): 18 s on 16 vCPUs (Intel Xeon).", "Together these used 17 vCPU-minutes."]}}